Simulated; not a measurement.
{"formula": "Zr4Co4Ge7", "space_group": "I4/mmm", "property": "magnetic ground state among collinear orders", "method": {"name": "r²SCAN", "program": "dft", "known_error": "On metals of V to Ni other than oxides and halides in our tests, it told rightly whether a magnet has a net moment or is an antiferromagnet in 82 of 96, made strong magnets' net moments 14% too large on average, and gave moments to 13 of 22 that have no magnetic order. Its competing phases and elements may have used any of our builds. Put on one zero, their energies agreed within 0.13 meV per atom in nine of ten, but about one magnetic run in fifty ended in another state."}, "notes": ["The moments are spins alone, and a site's is that within a sphere whose radius is about 0.4 of its atom's shortest bond.", "A label such as Zr1 counts that element's sites, in the structure's order.", "Plain r²SCAN's moments in the antiferromagnetic metals that we tested were about right where the measured ones are large, but 1 to 2 μB too high where those are about 2 μB or less. Plain r²SCAN also gives moments, small or large, to many metals that have no magnetic order."], "caution": "Some of these results are doubtful; see the notes after them.", "structure": {"cell": {"a": 13.169, "c": 5.237}, "sites": [["Zr", "8h", 0.361, 0.361, 0], ["Zr", "8i", 0.1967, 0, 0], ["Co", "16k", 0.1477, 0.6477, 0.25], ["Ge", "4e", 0, 0, 0.2503], ["Ge", "8h", 0.2082, 0.2082, 0], ["Ge", "8i", 0.4065, 0, 0], ["Ge", "8j", 0.2069, 0.5, 0]], "relaxed_in": "r²SCAN", "starting_structure": "a calculated one from the Materials Project"}, "values": {"magnetic_order": "antiferromagnetic", "kind_of_order_is_decided_in_this_method": true, "net_moment_μB_per_formula_unit": 0.0, "site_moments_μB": {"Zr1": [0.07, -0.07], "Co": [0.58, -0.58]}, "list_of_orders": [{"order": "spins opposed in all of the Co–Co pairs at 3.80 Å and all at 3.90 Å (0.4 μB on Co)", "energy_meV_per_magnetic_atom": -1.0}, {"order": "the ground state's order (spins opposed in none of the Co–Co pairs at 3.80 Å and all at 3.90 Å)", "energy_meV_per_magnetic_atom": -0.8}, {"order": "no moments", "energy_meV_per_magnetic_atom": 0}]}, "ground_state": {"method": "r²SCAN", "program": "dft", "energy_above_hull_meV_per_atom": 0}, "notes_on_the_results": {"notes": ["By their coarse meshes of k-points, the list's energies can be several meV off.", "Spins are parallel out to 3.81 Å, and opposed in all of the Co–Co pairs at 3.89 Å and in none at 4.62 Å. The spins form alternating (111) layers, 1.1 Å apart. DFT often gives a metal weak moments that the real one lacks, so this one's may not be real.", "This is the lowest state found from 30 collinear starts. The list's distances and energies, per Co, are from rougher runs with fewer k-points, on the structure relaxed from parallel spins. With the two compared states relaxed and with the full k-points, this state lies 6.3 meV per Co below the state without moments. The order that is lowest in the list has no final run to set against this one, so the pattern of the opposed spins is in doubt."]}}